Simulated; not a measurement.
{"formula": "BaHo2O4", "space_group": "Pnma", "property": "band gap under pressure", "method": {"name": "r²SCAN, from cells of slightly less and more volume with the shape and atoms relaxed, at 0 K", "program": "our DFT code", "known_error": "In our tests of r²SCAN on nine mostly stiff crystals without moments, the gap's dE/d ln V was on average 1.0 eV from the measured one and its dE/dP 7 meV per GPa, though a soft crystal's error per GPa can be many times that; none of those tests used our PAW files with 4f in the core."}, "notes": ["With 4f held in the core, the band edges are those of the other electrons, and the real crystal may have a 4f level between them.", "The remaining notes are on the crystal's structure and ground state.", "Ho is calculated as trivalent, with its 4f electrons held in the core, so their moment and levels are left out. Its PAW file is pslibrary's, regenerated with an added f projector that was set by agreement with VASP.", "The gap in r²SCAN is usually too narrow, but the 4f levels that are left out, above all Pr's and Tb's, can really lie inside a wide gap, and make the real one narrower still."], "caution": "Some of these results are doubtful; see the notes after them.", "values": {"gap_slope_with_pressure_meV_per_GPa": 3.1, "gap_slope_with_log_volume_eV": -0.4, "least_direct_gap_slope_with_log_volume_eV": -0.4, "hydrostatic_bulk_modulus_GPa": 129}, "structure": {"cell": {"a": 10.371, "b": 3.432, "c": 12.053}, "sites": [["Ba", "4c", 0.2469, 0.25, 0.1492], ["Ho", "4c", 0.0736, 0.25, 0.3891], ["Ho", "4c", 0.0779, 0.25, 0.8913], ["O", "4c", 0.0701, 0.25, 0.5742], ["O", "4c", 0.2905, 0.25, 0.8423], ["O", "4c", 0.385, 0.25, 0.518], ["O", "4c", 0.4813, 0.25, 0.2828]], "relaxed_in": "r²SCAN", "starting_structure": "a calculated one from the Materials Project"}, "ground_state": {"method": "r²SCAN", "program": "our DFT code", "energy_above_hull_meV_per_atom": 0, "band_gap_eV": 3.81, "magnetic_order_without_4f_moments": "none"}, "notes_on_the_results": {"notes": ["With 2% less and more volume (steps of 0.02 in ln V), and the shape and atoms relaxed, the pressure changes by +2.69 and −2.48 GPa, which is a bulk modulus of 129 GPa. Each 1% of volume changes a by 0.41%, b by 0.26% and c by 0.33%.", "The r²SCAN gap changes by +6 meV when squeezed and by −9 meV when stretched, so dE/d ln V is −0.40 eV and dE/dP is 3.1 meV per GPa.", "The gap stays direct, so the least direct gap has nearly the same slope.", "A slope of under 1 eV in the volume is within the method's error, so even its sign is unsure.", "The remaining notes are on the crystal's structure and ground state.", "Learned potentials relaxed some other structures of this formula and put them higher, and DFT didn't calculate them, so one may still be lower."]}, "run_times": {"this_property": ["Our DFT code, r²SCAN relaxation in a fixed cell, 6 runs (28 atoms, 108 k-points): from 18 s (2 steps) to 40 s (5 steps) on 16 vCPUs (AMD EPYC), summing to 3.1 min.", "Our DFT code, r²SCAN single point with band energies, 3 runs (28 atoms, 24 k-points, bands at 36 k-points): 13 to 23 s each on 16 vCPUs, summing to 50 s.", "Together these used 63 vCPU-minutes."]}}